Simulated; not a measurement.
{"formula": "BaCaSn2O6", "space_group": "Pmc2_1", "property": "band gap", "method": {"name": "HSE06, without phonons or spin–orbit coupling, but for the values that name the coupling", "program": "dft", "known_error": "In our tests on 31 oxides and halides of Zn, Cd, Ga, In, Ge, Sn or Sb, HSE06's gap was nearly always narrower than the measured one, by 0.55 eV on average."}, "notes": ["The change that spin–orbit coupling makes to the gap is from HSE06 made self-consistent with it.", "Coordinates of k are in the reciprocal axes of the conventional cell."], "structure": {"cell": {"a": 8.132, "b": 5.713, "c": 5.755}, "sites": [["Ba", "2a", 0, 0.2432, 0], ["Ca", "2b", 0.5, 0.2493, 0.0622], ["Sn", "4c", 0.2585, 0.2491, 0.5194], ["O", "2a", 0, 0.2939, 0.5185], ["O", "2b", 0.5, 0.1643, 0.4864], ["O", "4c", 0.2314, 0.0352, 0.2329], ["O", "4c", 0.2998, 0.4661, 0.8014]], "relaxed_in": "r²SCAN", "starting_structure": "a calculated one from the Open Quantum Materials Database"}, "values": {"band_gap_eV": 3.33, "gap_type": "indirect", "valence_top_at": "zone-boundary point k = (0, 0.5, 0.5)", "conduction_bottom_at": "Γ", "least_direct_gap_eV": 3.37, "least_direct_gap_at": "Γ", "band_gap_with_spin_orbit_eV": 3.34, "least_direct_gap_with_spin_orbit_eV": 3.37}, "ground_state": {"method": "r²SCAN", "program": "dft", "energy_above_hull_meV_per_atom": 47, "band_gap_eV": 2.43, "band_gap_with_spin_orbit_eV": 2.43, "magnetic_order": "none"}, "run_times": {"this_property": ["HSE06 single point (20 atoms, 32 k-points): 21 s on 16 vCPUs (AMD EPYC).", "HSE06 single point with band energies (20 atoms, 18 k-points, bands at 1 k-point): 13 s on 16 vCPUs (AMD EPYC).", "HSE06+SOC single point with band energies (20 atoms, 18 k-points, bands at 1 k-point): 45 s on 32 vCPUs (AMD EPYC).", "Together these used 33 vCPU-minutes."]}}